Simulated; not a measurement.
{"formula": "Fe2Rh3Al", "space_group": "Cmmm", "property": "orbital make-up of the electronic states", "method": {"name": "r²SCAN, with Löwdin's projections of the states", "program": "our DFT code", "known_error": "In our tests on 61 crystals, our DFT code and VASP agreed within 0.05 eV on a centre and 1 point on a share nine times in ten, but another choice of orbitals often changes a share by 10 to 60% of itself, and typically moves a centre by 0.1 eV, or by 0.3 for an early metal's d and 0.7 for a metal's p."}, "notes": ["Our DFT code projects the states on free atoms' orbitals, made orthogonal by Löwdin's method, and our own script averages over energy, so counts and shares are approximate.", "A shell's centre is the mean energy of the middle 80% of its filled states, over all its element's atoms, and its marks are the means around their 10% and 90% points. Its count includes its share of the bonds, so a formally empty shell has one too.", "Energies are from the Fermi level, and states are counted down to −12 eV, or −17 for Al 3p. A shell may have gaps between its marks, so its centre is a mean and needn't be a level. Weight in a distant band can pull a mark far out, and the centre too.", "Densities of states are of both spins, and are converged to about 5%, except beside narrow peaks and in dips. Those at the Fermi level are averaged over about 0.1 eV, so beside a steep edge they take in its tail.", "The rest of the states lies in shells that aren't named, such as most elements' outer s, or in no orbital, as between the atoms. Most metals' empty p shells aren't projected on, so their neighbours' counts and shares take in part of that weight.", "The remaining notes are on the crystal's structure and ground state.", "r²SCAN puts the magnetic metals Cr, Fe and Co too low in energy beside many of their compounds, so one that has been made can seem unstable, most of all where that element is among its competing phases.", "r²SCAN can give a metal moments that are too large, or that the real one lacks, and can choose the wrong order."], "caution": "The crystal's structure or ground state is in some doubt; see the notes after the results.", "structure": {"cell": {"a": 4.227, "b": 12.749, "c": 2.968}, "sites": [["Fe", "4i", 0, 0.3324, 0], ["Rh", "2c", 0.5, 0, 0.5], ["Rh", "4j", 0, 0.165, 0.5], ["Al", "2a", 0, 0, 0]], "relaxed_in": "r²SCAN", "starting_structure": "a calculated one from the Alexandria database"}, "values": {"filled_shells": {"Fe 3d": {"electrons_per_atom": 6.4, "centre_eV": -4.07, "lower_mark_eV": -5.9, "upper_mark_eV": -1.6}, "Rh 4d": {"electrons_per_atom": 8.4, "centre_eV": -3.38, "lower_mark_eV": -5.7, "upper_mark_eV": -1.6}, "Al 3p": {"electrons_per_atom": 2.3, "centre_eV": -4.42, "lower_mark_eV": -7.2, "upper_mark_eV": -1.5}}, "states_at_the_fermi_level_per_eV_per_atom": 0.57, "mean_states_per_eV_per_atom_in_ranges_from_the_fermi_level": {"−1.5 to 0 eV": 0.44, "−0.3 to 0 eV": 0.36, "0 to 0.3 eV": 0.85, "0 to 1.5 eV": 1.03}, "shares_at_the_fermi_level_percent": {"Fe 3d": 67, "Rh 4d": 23, "Al 3p": 3, "the rest": 7}, "states_at_the_fermi_level_per_eV_per_atom_of_its_element": {"Fe 3d": 1.14, "Rh 4d": 0.27, "Al 3p": 0.12}}, "ground_state": {"method": "r²SCAN", "program": "our DFT code", "energy_above_hull_meV_per_atom": 19, "magnetic_order": "ferromagnetic"}, "notes_on_the_results": {"notes": ["Within 1.5 eV of the Fermi level the density of states, per eV and atom and averaged over about 0.1 eV, is highest (1.31) at +0.40 eV. Within 1.5 eV of the Fermi level it is lowest (0.12) at −0.60 eV.", "The remaining notes are on the crystal's structure and ground state.", "The ground state leaves out spin–orbit coupling, which is strong on Rh, and can change or remove the moments, and with them the order and any gap."]}, "run_times": {"this_property": ["Our DFT code, r²SCAN single point with density of states (6 atoms, 972 k-points, 5,632-point k-mesh for the density of states, spin-polarised): 40 s on 16 vCPUs (AMD EPYC)."]}}